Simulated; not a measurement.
{"material": "amorphous SiO₂/largely crystalline HfO₂ with an oxide layer of 75% Ac and 25% Pb", "family": "dipole layers between amorphous silica and largely crystalline hafnia", "design": {"dopant": "Pb", "codopant": "Ac", "share": 75}, "added_cations_1e14_per_cm2": {"Ac": 5.44, "Pb": 1.81}, "method": "Learned potentials made this structure. NEP89 quenched the two films, and PET-MAD relaxed them, and then, with every mass set to 25 u, melted the middle of the stack at 5000 K, held it at 3200 K for 4.5 ps, cooled it to 1400 K in 9 ps and then to 100 K, and relaxed it. r²SCAN at 500 eV (PAW, Γ point, dipole correction) then relaxed it for up to 12 steps, towards 0.12 eV/Å. Atoms tagged 0 stayed where the potentials put them, and those tagged 2 moved as one body. The undoped stacks' and crystalline oxides' values were calculated beforehand in the DFT code, with the same PAW files. A threshold shift is the vacuum step of a blank, which is the same stack with a layer of HfO₂, less this stack's.", "check_against_measurements": "This method missed its check: for six elements, differences between mean shifts were 0.32 V off, where 0.25 was allowed and predicting no change gives 0.44. That supports a large change's direction, and not its size. The other quantities are unchecked. No measured shift was compared for Ac. No measured shift was compared for Pb.", "limits": "There is no silicon channel, gate metal or fixed charge, and the layer was put at the interface by hand. The potentials have no explicit long-range electrostatics. PET-MAD's energies favour large dipoles more than r²SCAN's do, so it probably exaggerates differences between layers. The slab's free faces can set its gap. The melt's height is fixed by an assumed volume for each oxide, which the added thickness mostly repeats.", "note": "This is one small glass. Its step scatters from glass to glass by 0.6 to 1.2 V, depending on the layer, so only the mean of many is a prediction. A state's shares are as the DFT code divides it among the atoms, and another division would give other shares.", "zero_of_the_shifts": "The blank only adds HfO₂ to HfO₂, which should shift nothing, yet its vacuum step lies 0.26 ± 0.05 V from that of the stack with no layer, for an unknown cause. So the zero of these shifts is unsure by about that much, and those from the blank were mostly more negative than the measured ones.", "threshold_shift_of_all_cells_V": {"mean": -0.815, "standard_error": 0.072, "cells": 127, "mean_from_the_stack_with_no_layer": -0.549}, "r2SCAN": {"vacuum_step_hafnia_less_silica_eV": -0.535, "slab_gap_eV": 3.635, "highest_filled_state_shares": {"Si": 0.0, "O": 0.95, "Hf": 0.05, "Ac": 0.0, "Pb": 0.0}, "lowest_empty_state_shares": {"Si": 0.0, "O": 0.47, "Hf": 0.42, "Ac": 0.08, "Pb": 0.04}, "threshold_shift_V": -0.869, "largest_force_left_eV_per_angstrom": 0.325, "dopants": {"Ac": {"effective_coordination_number": 4.89, "oxygen_bond_angstrom": 2.491, "share_of_its_oxygens_on_Si": 0.61, "share_of_its_oxygens_on_Hf": 0.39}, "Pb": {"effective_coordination_number": 3.39, "oxygen_bond_angstrom": 2.368, "share_of_its_oxygens_on_Si": 0.43, "share_of_its_oxygens_on_Hf": 0.57}}, "Si_O_Si_bridges": 41, "oxygens_on_one_Si": 14, "O_O_bonds": 0}, "structure_from_the_learned_potentials": {"cell_angstrom": [10.5, 10.5, 30.0], "elements": "Si O Si O O Si Si O Si O O O O Si O Si O O O O Si O Si O O Si Si Si O O O O Si O O Si O O O Si O O O Si O Si O O O O O O O Si Si O O O O O O O Si Si Si O Si O O Si O O O Hf O O O Hf Hf O Hf O O O O O O O O O O Hf O O O Hf O O O Hf O O O O O Hf O O O Hf O Hf O Hf Hf O Hf O O O O O Hf Hf O Hf Hf O O O Hf O Hf Hf O O Hf O O O Hf O Hf Hf Ac O Ac Pb Pb Ac O O Ac O O Ac O O O O O Ac O", "tags": "0000110001101111111110100001111010101101010011010100110011100000000011001221112122121221222111111121221122212212212212111222111122122112212221111111111111111111111", "positions_angstrom": [[4.75, 7.036, 8.73], [2.42, 5.132, 5.984], [0.911, 1.338, 6.249], [9.968, 1.146, 5.48], [8.116, 0.228, 12.037], [7.274, 5.608, 9.362], [4.015, 5.354, 6.362], [6.361, 6.863, 8.94], [9.177, 10.267, 5.913], [8.226, 6.033, 10.682], [5.61, 1.371, 11.922], [8.077, 5.046, 8.082], [2.638, 7.441, 11.969], [4.341, 0.8, 11.152], [4.244, 5.495, 12.761], [10.471, 9.032, 14.124], [2.895, 5.016, 10.53], [0.059, 7.387, 13.584], [4.563, 0.787, 9.536], [10.183, 8.238, 9.797], [1.59, 4.626, 9.553], [4.184, 5.686, 7.97], [3.207, 8.433, 10.797], [8.884, 2.545, 8.194], [4.571, 6.675, 5.573], [6.017, 2.934, 6.336], [1.333, 4.062, 6.577], [8.218, 1.336, 10.909], [2.196, 8.682, 9.578], [0.945, 5.094, 19.999], [3.82, 9.748, 11.512], [9.097, 10.41, 7.553], [0.423, 5.816, 13.746], [2.568, 8.235, 5.593], [3.137, 1.801, 11.591], [8.727, 3.839, 7.221], [8.866, 9.049, 14.488], [7.138, 1.255, 9.728], [7.56, 3.459, 6.132], [1.789, 6.345, 16.422], [10.188, 4.301, 6.584], [8.645, 2.817, 11.53], [1.618, 2.688, 5.743], [0.97, 7.788, 8.945], [1.124, 6.165, 9.153], [8.583, 3.665, 12.947], [4.386, 8.223, 7.669], [9.705, 4.836, 13.249], [6.209, 0.022, 7.588], [9.644, 0.913, 10.063], [0.701, 8.116, 7.411], [10.209, 9.089, 5.392], [0.752, 3.63, 10.486], [2.905, 5.793, 11.946], [6.171, 10.5, 5.958], [0.667, 1.459, 7.848], [6.224, 4.852, 10.444], [8.809, 2.59, 14.091], [4.366, 7.474, 10.215], [5.818, 1.536, 5.497], [7.659, 10.104, 5.383], [1.819, 3.884, 8.099], [4.148, 8.184, 6.047], [5.887, 1.155, 8.698], [1.2, 8.951, 6.107], [4.926, 4.071, 5.944], [9.696, 1.158, 8.439], [5.078, 9.391, 5.457], [1.657, 5.27, 12.869], [6.911, 5.665, 11.733], [1.77, 10.483, 6.118], [5.759, 2.565, 7.907], [9.277, 8.124, 20.438], [4.271, 2.42, 24.193], [0.271, 9.424, 22.605], [6.752, 4.118, 21.03], [0.25, 9.883, 12.785], [0.329, 9.576, 20.482], [6.937, 7.67, 23.09], [9.836, 2.794, 18.367], [4.274, 5.919, 24.192], [3.128, 0.671, 24.615], [1.565, 0.568, 20.945], [5.57, 7.668, 24.562], [8.088, 9.478, 18.208], [0.273, 5.922, 22.604], [5.521, 9.423, 22.606], [7.621, 4.38, 16.786], [0.318, 4.17, 24.559], [8.047, 2.42, 22.801], [8.049, 5.92, 22.799], [2.378, 6.412, 19.338], [6.74, 7.554, 20.91], [5.683, 9.49, 19.169], [6.028, 8.715, 16.037], [5.868, 5.835, 20.237], [9.168, 0.988, 16.318], [0.907, 9.425, 15.352], [8.377, 4.17, 24.612], [9.96, 6.296, 20.721], [5.518, 2.421, 22.606], [3.129, 7.671, 24.614], [4.536, 3.318, 16.149], [1.297, 7.618, 20.736], [0.268, 2.419, 22.602], [9.523, 2.419, 24.189], [3.127, 4.171, 24.617], [2.055, 2.236, 14.508], [5.569, 4.169, 24.562], [9.526, 9.419, 24.193], [9.194, 0.194, 20.28], [9.522, 5.919, 24.19], [0.321, 0.671, 24.562], [5.625, 4.856, 16.87], [1.686, 4.17, 23.089], [2.799, 9.421, 22.802], [9.017, 0.777, 18.299], [5.522, 5.92, 22.605], [2.845, 7.309, 15.669], [5.571, 6.686, 18.144], [2.473, 5.356, 17.514], [8.38, 0.672, 24.617], [4.273, 9.42, 24.191], [6.936, 0.67, 23.091], [3.911, 5.712, 20.242], [7.414, 9.366, 20.21], [8.075, 3.857, 18.607], [6.706, 0.609, 21.024], [2.796, 2.421, 22.804], [2.8, 5.919, 22.802], [4.867, 8.633, 17.728], [5.569, 0.672, 24.564], [1.686, 0.67, 23.087], [3.411, 1.617, 15.962], [0.522, 10.146, 18.439], [8.048, 9.421, 22.809], [1.688, 7.67, 23.088], [4.096, 2.219, 19.768], [8.379, 7.668, 24.616], [0.32, 7.672, 24.561], [6.935, 4.17, 23.088], [8.546, 5.51, 19.598], [1.712, 9.189, 17.16], [5.886, 2.327, 20.373], [0.086, 2.88, 15.958], [7.383, 1.937, 18.866], [4.816, 7.628, 14.129], [8.049, 7.867, 16.61], [7.589, 0.532, 14.666], [1.842, 2.515, 19.592], [0.816, 7.304, 17.334], [5.706, 5.922, 15.252], [4.738, 3.051, 13.335], [4.675, 1.095, 14.564], [2.998, 8.185, 18.496], [8.858, 8.484, 11.564], [5.983, 4.202, 18.822], [3.482, 10.159, 16.836], [7.161, 4.474, 12.859], [1.882, 2.059, 17.28], [6.658, 7.081, 12.417], [0.913, 1.865, 12.056], [0.799, 5.505, 15.33]]}, "structure_after_r2SCAN": {"cell_angstrom": [10.5, 10.5, 30.0], "elements": "Si O Si O O Si Si O Si O O O O Si O Si O O O O Si O Si O O Si Si Si O O O O Si O O Si O O O Si O O O Si O Si O O O O O O O Si Si O O O O O O O Si Si Si O Si O O Si O O O Hf O O O Hf Hf O Hf O O O O O O O O O O Hf O O O Hf O O O Hf O O O O O Hf O O O Hf O Hf O Hf Hf O Hf O O O O O Hf Hf O Hf Hf O O O Hf O Hf Hf O O Hf O O O Hf O Hf Hf Ac O Ac Pb Pb Ac O O Ac O O Ac O O O O O Ac O", "tags": "0000110001101111111110100001111010101101010011010100110011100000000011001221112122121221222111111121221122212212212212111222111122122112212221111111111111111111111", "positions_angstrom": [[4.75, 7.036, 8.73], [2.42, 5.132, 5.984], [0.911, 1.338, 6.249], [9.968, 1.146, 5.48], [8.046, 0.074, 11.981], [7.233, 5.564, 9.35], [4.015, 5.354, 6.362], [6.361, 6.863, 8.94], [9.177, 10.267, 5.913], [8.163, 5.9, 10.694], [5.633, 1.316, 12.04], [8.077, 5.046, 8.082], [2.678, 7.314, 11.974], [4.359, 0.8, 11.237], [4.241, 5.255, 12.575], [10.197, 8.62, 14.131], [2.844, 4.995, 10.403], [-0.113, 6.98, 13.599], [4.606, 0.787, 9.604], [10.18, 8.237, 9.773], [1.5, 4.618, 9.526], [4.184, 5.686, 7.97], [3.211, 8.388, 10.837], [8.884, 2.545, 8.194], [4.571, 6.675, 5.573], [6.017, 2.934, 6.336], [1.333, 4.062, 6.577], [8.185, 1.209, 10.896], [2.2, 8.639, 9.615], [0.449, 4.67, 19.791], [3.785, 9.728, 11.528], [9.097, 10.41, 7.553], [0.386, 5.455, 13.732], [2.568, 8.235, 5.593], [3.163, 1.811, 11.656], [8.727, 3.839, 7.221], [8.572, 8.605, 14.371], [7.142, 1.248, 9.699], [7.56, 3.459, 6.132], [1.699, 5.964, 16.415], [10.188, 4.301, 6.584], [8.631, 2.644, 11.572], [1.618, 2.688, 5.743], [0.97, 7.788, 8.945], [1.069, 6.158, 9.09], [8.412, 3.418, 12.99], [4.386, 8.223, 7.669], [9.736, 4.334, 13.359], [6.209, 0.022, 7.588], [9.623, 0.852, 10.042], [0.701, 8.116, 7.411], [10.209, 9.089, 5.392], [0.64, 3.634, 10.439], [2.879, 5.638, 11.858], [6.171, 10.5, 5.958], [0.667, 1.459, 7.848], [6.154, 4.764, 10.348], [8.259, 2.362, 14.157], [4.383, 7.477, 10.209], [5.818, 1.536, 5.497], [7.659, 10.104, 5.383], [1.819, 3.884, 8.099], [4.148, 8.184, 6.047], [5.887, 1.155, 8.698], [1.2, 8.951, 6.107], [4.926, 4.071, 5.944], [9.696, 1.158, 8.439], [5.078, 9.391, 5.457], [1.64, 5.093, 12.793], [6.788, 5.526, 11.692], [1.77, 10.483, 6.118], [5.759, 2.565, 7.907], [8.799, 7.589, 20.343], [3.722, 1.896, 24.141], [-0.279, 8.9, 22.553], [6.218, 3.602, 20.993], [0.075, 9.511, 12.85], [-0.179, 9.069, 20.428], [6.387, 7.146, 23.038], [9.309, 2.346, 18.262], [3.724, 5.395, 24.14], [2.578, 0.147, 24.563], [1.04, 0.05, 20.929], [5.02, 7.144, 24.51], [7.688, 8.986, 18.158], [-0.277, 5.398, 22.552], [4.972, 8.898, 22.554], [6.957, 4.023, 16.744], [-0.232, 3.646, 24.507], [7.497, 1.896, 22.749], [7.5, 5.396, 22.747], [1.92, 6.029, 19.317], [6.246, 7.06, 20.879], [5.296, 9.042, 19.092], [5.749, 8.157, 16.065], [5.368, 5.342, 20.213], [8.706, 0.52, 16.249], [0.51, 8.947, 15.459], [7.828, 3.646, 24.56], [9.456, 5.76, 20.62], [4.969, 1.897, 22.554], [2.58, 7.147, 24.562], [3.99, 2.808, 16.192], [0.811, 7.125, 20.729], [-0.282, 1.895, 22.55], [8.973, 1.895, 24.137], [2.577, 3.647, 24.565], [1.615, 1.81, 14.432], [5.019, 3.645, 24.51], [8.976, 8.895, 24.141], [8.696, -0.302, 20.226], [8.972, 5.395, 24.138], [-0.229, 0.147, 24.51], [4.87, 4.456, 16.956], [1.136, 3.646, 23.037], [2.25, 8.897, 22.75], [8.541, 0.323, 18.232], [4.972, 5.396, 22.553], [2.662, 7.105, 15.799], [5.104, 6.236, 18.199], [2.497, 4.981, 17.444], [7.83, 0.148, 24.565], [3.724, 8.896, 24.139], [6.386, 0.146, 23.039], [3.409, 5.251, 20.216], [6.952, 8.87, 20.171], [7.492, 3.389, 18.47], [6.216, 0.103, 20.98], [2.247, 1.897, 22.752], [2.25, 5.395, 22.75], [4.466, 8.165, 17.684], [5.02, 0.148, 24.512], [1.136, 0.146, 23.035], [2.979, 1.109, 15.834], [0.079, 9.663, 18.434], [7.498, 8.897, 22.757], [1.138, 7.146, 23.036], [3.6, 1.67, 19.728], [7.829, 7.143, 24.564], [-0.23, 7.148, 24.509], [6.386, 3.646, 23.036], [8.0, 4.988, 19.546], [1.401, 8.788, 17.211], [5.389, 1.81, 20.304], [-0.327, 2.442, 15.905], [6.88, 1.438, 18.778], [4.622, 7.272, 14.115], [7.8, 7.444, 16.56], [7.234, 0.14, 14.487], [1.338, 1.96, 19.527], [0.648, 6.743, 17.416], [4.975, 5.24, 15.161], [4.752, 2.964, 13.656], [4.386, 0.727, 14.536], [2.63, 7.827, 18.606], [8.726, 8.327, 11.496], [5.42, 3.674, 18.805], [3.153, 9.707, 16.803], [7.104, 4.372, 12.818], [1.409, 1.429, 17.191], [6.51, 6.924, 12.394], [0.899, 1.722, 12.0], [0.816, 5.11, 15.285]]}, "run_times": ["melt and quench of 2 cells with the learned potential PET-MAD, 64 runs (163 atoms): 2,033 to 6,212 s each on 4 vCPUs (AMD EPYC, Intel Xeon).", "r²SCAN relaxation, 128 runs (163 atoms): 341 to 1,994 s each on 16 vCPUs (AMD EPYC, Intel Xeon).", "HSE06 single point, 4 runs (163 atoms): 802 to 1,280 s each on 16 vCPUs (AMD EPYC, Intel Xeon)."]}